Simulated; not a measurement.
{"formula": "BaYCuTe3", "space_group": "P2_1/m", "property": "effective masses", "method": {"name": "r²SCAN+rVV10 without spin–orbit coupling or phonons, as the bare bands' conductivity masses, averaged over each edge's carriers at 300 K", "program": "The DFT code and BoltzTraP2 26.3.1", "known_error": "In our tests against HSE06 with spin–orbit coupling, r²SCAN's mean masses were 8% off for the electrons of 12 semiconductors and 13% off for the holes of nine, which were mostly too light."}, "notes": ["A carrier's mass is the harmonic mean over directions.", "The distance to the next band is the least at one k-point, among the states within 0.1 eV of the edge.", "Spin–orbit coupling on its heavy atoms can change the masses markedly.", "The remaining notes are on the crystal's structure and ground state.", "r²SCAN+rVV10 puts Cu's and Ag's filled d levels too high, so such a compound's gap is typically 0.6 to 1.1 eV too narrow, and can close."], "values": {"electron_mass_mₑ": 0.45, "electron_masses_by_direction_mₑ": {"along b": 0.25, "at 2° from a": 0.39, "at 2° from the normal to the ab plane": 7.3}, "electron_density_of_states_mass_mₑ": 0.84, "effective_density_of_conduction_states_at_300_K_per_cm3": 1.9e+19, "conduction_bottom_at": "Γ", "distance_to_the_next_conduction_band_eV": 0.44, "hole_mass_mₑ": 0.77, "hole_masses_by_direction_mₑ": {"along b": 0.31, "at 14° from [101]": 1.8, "at 12° from [10−1]": 9.5}, "hole_density_of_states_mass_mₑ": 1.4, "effective_density_of_valence_states_at_300_K_per_cm3": 4e+19, "valence_top_at": "Γ", "distance_to_the_next_valence_band_eV": 0.09}, "structure": {"cell": {"a": 9.337, "b": 4.401, "c": 9.774, "beta": 105.12}, "sites": [["Ba", "2e", 0.1903, 0.25, 0.2473], ["Y", "2e", 0.6745, 0.25, 0.1576], ["Cu", "2e", 0.0759, 0.25, 0.5827], ["Te", "2e", 0.1054, 0.25, 0.8641], ["Te", "2e", 0.5521, 0.25, 0.8295], ["Te", "2e", 0.7847, 0.25, 0.4759]], "relaxed_in": "r²SCAN+rVV10", "starting_structure": "a calculated one from the Alexandria database"}, "ground_state": {"method": "r²SCAN+rVV10", "program": "dft", "energy_above_hull_meV_per_atom": 27, "magnetic_order": "none"}, "notes_on_the_results": {"notes": ["The remaining notes are on the crystal's structure and ground state.", "The crystal lies 27 meV per atom above another structure of this formula, a measured one (COD 1522271) in space group Cmcm."]}, "run_times": {"this_property": ["r²SCAN+rVV10 single point with band energies, 6 runs (12 atoms, 60 k-points): from 13 s (bands at 46 k-points) to 31 s (bands at 320 k-points) on 16 vCPUs (AMD EPYC), summing to 2.2 min.", "BoltzTraP2, band interpolation and Boltzmann transport (12 atoms, 3 bands, 666 irreducible k-points): 15 s on 4 vCPUs (AMD EPYC).", "Together these used 36 vCPU-minutes."]}}